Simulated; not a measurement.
{"film": "amorphous In–Ga–Zn oxide (In:Ga:Zn = 1:1:2)", "defect": "one added H", "series": "Added H atoms in amorphous In–Ga–Zn oxide (In:Ga:Zn = 1:1:2), from site to site", "method": "Plane-wave PAW DFT in our DFT code, at the one k-point (¼, ¼, ¼) and at the film's own fixed lattice. r²SCAN found the structures, with the middle of a smooth cutoff at 330 eV in the searches and then at 540 eV. HSE06, DD-PBE0 and HISS are single points at those structures, at 510 eV. DD-PBE0 has 1/ε∞ = 0.28 of exact exchange, by the film's calculated ε∞, and HISS is a double range-separated hybrid. An even number of electrons was relaxed without spin, and then tested for a lower magnetic state in r²SCAN, but in the hybrids only at saddles with a narrow gap. \"HSE06, relaxed\" is no single point, but has each structure converged again in HSE06. At each charge DFT relaxed starting structures about the site, and for a full shell that stayed there a learned potential proposed more. The lowest form at the site was taken, which needn't be the lowest in the cell. Where hops were searched, it then settled, step by step, into any lower minimum that it reaches with its electrons kept, either over less than 0.2 eV or, if that minimum is no hop away, by a way no higher than its lowest hop. Values are for the settled form unless they say otherwise. H was searched throughout one sphere, of radius 3.5 Å about an O, so its forms lie at different places. At +1 it's a hydroxyl. At −1 it was searched as H⁻ on metal, and separately as a hydroxyl beside two electrons that metals trap within 4.2 Å of the H, and a level takes the lower of those in each method unless it says otherwise. That second search mostly began by drawing two metals together as the O between them made way. It had no learned potential, hops or settling, so how fast its form arises is unknown, and charge 0 wasn't started from it. A hop moves an O or H by over 1.5 Å to another site, or changes what an H is bonded to. It keeps any trapped electrons at every minimum and saddle on its way, and in r²SCAN has a barrier back of at least 0.15 eV. Its barrier is r²SCAN's highest saddle over the start, with no zero-point energy or correction for images. Where it has several, those within 0.1 eV of that one were tested too, and some lower ones, as where its prefactor is large. Its rate adds the waiting time over any of them that lengthens the wait by a quarter or more in some method. An untested one may still be the slowest. A rate is along that one way, and counts no time in any minimum but the start. A hop's end may fall further. A single hop may be undone, so these aren't the activation energies of diffusion. Climbing-image nudged elastic bands (NEBs) ran towards the likeliest neighbouring minima. A saddle was sought at each hump, and any that converged was relaxed down both sides, until saddles, or NEBs with no hump, joined the two ends, or a few rounds had run. The lowest hops found are given, with each sort of end in turn. Rates are from harmonic transition-state theory with quantum modes and no thermal expansion, times Skodje and Truhlar's tunnelling factor for a parabolic barrier. A prefactor is one saddle's rate divided by exp(−barrier/kT), so it includes the zero-point energy, which the barrier leaves out. Every method's rate has r²SCAN's prefactor, in which any other mode within 15 cm⁻¹ of zero counts as 15. The modes are the whole cell's, at the lower cutoff. Structures and charges are r²SCAN's. In, Ga and Zn count as bonded to O within 2.65, 2.35 and 2.5 Å, and to H within 2.45, 2.2 and 2.25. A bond to O is broken or made if it passes that by 0.15 Å on both sides. Coordinates are in Å from the O, the vacant site, the H or the middle of two H.", "film's_making": "The film is modelled by 8 cubic, periodic and stoichiometric cells of 162 atoms, with no surface and no hydrogen of their own. A learned potential cooled each from a melt, at 30 K/ps from 1,900 to 700 K, at no pressure. Most compositions were cooled more slowly, but those like this one then tend to crystallise. r²SCAN relaxed the cells to zero pressure, though a cube keeps a shear stress of about 1 GPa, and aged them: it put a vacancy (neutral, and +2) or a proton at each O, or a hydride beside each metal atom, relaxed, undid that and relaxed again, and kept any form that was over 0.04 eV lower with no O–O or metal–metal bond. A wider search can still find lower ones. A sputtered or ALD film isn't made so, and its structure may differ.", "known_errors": "At 34 sites r²SCAN's search was repeated with twice the effort and another seed. Of their 50 lowest barriers, 37 stayed within 0.05 eV. The rest moved by a median of 24%, and three several-fold, mostly as the defect began in another form. At the full cutoff and with opposite finite differences, 12 hops' r²SCAN prefactors moved by 0.08 of a decade (root mean square; 20%), but the harmonic approximation itself wasn't tested. Converged again in cells eight times as large, in r²SCAN at the lower cutoff, 61 barriers moved by 0.10 eV (root mean square; 12% of their mean), and most where the defect rearranges the film widely. Nine more had saddles whose filled level lay over r²SCAN's conduction edge or within 0.3 eV of it, and at least four of those ionised. Even with their electrons kept at the defect, the nine fell by 25% on average (17% in HSE06 at those structures), and two by over 75%. At the same structures, 31 r²SCAN barriers differed in VASP by 0.05 eV (root mean square; 6%). Against the RPA at the same structures, 36 barriers of defects with H were on average 12% lower in r²SCAN, and 7 to 8% in HSE06 and DD-PBE0, while HISS's scattered by 12%. For 24 of bare vacancies, the root mean square difference was 5% in HSE06 and DD-PBE0, 10% in r²SCAN and 14% in HISS. ", "lab_check": "We found no measurement of single hops in a film, or of H⁻'s, so only H⁺'s long-range diffusion was tested. For H⁺ in crystalline In₂O₃, HSE06's diffusivity at 450 °C was 6 times the measured one, within our bar of 30 times, but its activation energy was 44% (0.21 eV) too high, which misses our bar of 25%. In amorphous InGaZnO₄, HSE06's diffusivity (a geometric mean of eight cells) was off from four measured ones by a factor of 12 (from the logarithms' root mean square), within the bar of 30, being about 12 times too low at 100 °C and 19 times too high at 400. Its activation energy was 54% (0.44 eV) over the slope through those four, which misses the bar of 25%, and the other methods' were 46 to 68% over. The search was widened after the first comparison, in which HSE06 had a factor of 14 and 61%. The four are from one study, by way of a later paper's figure, of films rich in H whose ratio we took to be 1:1:1, and don't lie on one line: deuterium's slope up to 200 °C is 0.89 eV, and H's from 300 °C is 1.29. In crystalline ZnO, where we set no bar as measured slopes disagree, HSE06's diffusivity at 300 °C was about 85 times two measured ones, which traps may lower. Models of films' anneals and transistors' drift that were built on like calculations have missed their tests against measurements.", "cell": {"atoms": "In18 Ga18 Zn36 O90", "side_Å": 12.83, "film's_density_g/cm³": 5.67}, "site": "cell 5, site 81, an O that was chosen at random, apart from its cell's others", "charges": [{"charge": "+1", "start": {"hydrogen_is": "a hydroxyl", "hydrogen": [{"nearest_O_Å": 0.966, "next_O_Å": 2.81, "between_those_O_Å": 3.09, "nearest_O's_metals": "Zn at 2.05 Å (5 O), Zn at 2.06 Å (4 O), In at 2.37 Å (5 O)", "Bader_charge_e": 0.57}]}, "search": "15 relaxations at neighbouring places, 35 NEBs and 37 saddles", "hops": [{"hop": "the proton moves to another O", "saddles_on_the_way": 4, "H_moves_Å": [3.84], "film's_change": {"furthest_move": "O by 1.06 Å", "move_over_0.5_Å": "2 O, 1 Zn and 1 Ga", "bonds_broken": "1 Ga–O and 1 Zn–O", "bonds_made": "1 Ga–O and 1 Zn–O"}, "saddle": {"its_unstable_mode_moves_most": "H", "hydrogen": [{"nearest_O_Å": 1.228, "next_O_Å": 1.25, "between_those_O_Å": 2.45, "nearest_O's_metals": "In at 2.19 Å (6 O), In at 2.25 Å (6 O), In at 2.38 Å (6 O)", "Bader_charge_e": 0.59}], "atoms_within_3.5_Å_of_the_moving_H_xyz": "H 0.00 0.00 0.00; O -0.57 0.71 -0.82; O 0.42 -0.96 0.68; Zn -1.39 -1.47 0.17; Zn 2.13 -1.22 -0.26; O -0.84 1.12 2.03; In 0.93 0.29 -2.45; In -0.67 2.52 0.42; In 0.67 -0.15 2.77; O 2.71 0.54 -1.13; O 1.43 -1.74 -2.11; O 1.35 2.84 0.26; O 2.53 0.34 1.96; O -1.30 -2.63 -1.35; O -2.91 -0.94 1.07; Zn -2.82 0.85 1.81", "imaginary_wavenumber_cm⁻¹": 1029}, "end": {"hydrogen_is": "a hydroxyl", "hydrogen": [{"nearest_O_Å": 0.978, "next_O_Å": 2.06, "between_those_O_Å": 3.0, "nearest_O's_metals": "In at 2.19 Å (6 O), In at 2.19 Å (6 O), In at 2.47 Å (6 O)", "Bader_charge_e": 0.59}]}, "end_over_the_start_eV": {"r²SCAN": 0.48, "HSE06": 0.45, "DD-PBE0": 0.42, "HISS": 0.34, "HSE06, relaxed": 0.45}, "barrier_eV": {"r²SCAN": 1.05, "HSE06": 1.04, "DD-PBE0": 1.02, "HISS": 0.96, "HSE06, relaxed": 1.05}, "barrier's_range_across_methods": {"eV": 0.1, "percent_of_their_mean": 10}, "zero-point_change_eV": -0.06, "rates": {"100 °C": {"prefactor_THz": 67.0, "log10_of_the_rate_per_second": {"r²SCAN": -0.4, "HSE06": -0.3, "DD-PBE0": 0.1, "HISS": 0.9, "HSE06, relaxed": -0.3}, "range_in_decades": 1.3, "H's_rate_over_D's": 5.5}, "250 °C": {"prefactor_THz": 22.0, "log10_of_the_rate_per_second": {"r²SCAN": 3.2, "HSE06": 3.3, "DD-PBE0": 3.5, "HISS": 4.1, "HSE06, relaxed": 3.3}, "range_in_decades": 1.0, "H's_rate_over_D's": 3.3}, "400 °C": {"prefactor_THz": 12.0, "log10_of_the_rate_per_second": {"r²SCAN": 5.2, "HSE06": 5.3, "DD-PBE0": 5.5, "HISS": 5.9, "HSE06, relaxed": 5.3}, "range_in_decades": 0.7, "H's_rate_over_D's": 2.6}}}, {"hop": "the proton moves to another O", "saddles_on_the_way": 1, "H_moves_Å": [2.92], "film's_change": {"furthest_move": "Ga by 0.94 Å", "move_over_0.5_Å": "1 Ga", "bonds_broken": "1 Ga–O", "bonds_made": "1 Ga–O and 1 Zn–O"}, "saddle": {"its_unstable_mode_moves_most": "H", "hydrogen": [{"nearest_O_Å": 1.23, "next_O_Å": 1.32, "between_those_O_Å": 2.47, "nearest_O's_metals": "Zn at 2.06 Å (4 O), In at 2.10 Å (5 O), Ga at 2.17 Å (4 O)", "Bader_charge_e": 0.59}], "atoms_within_3.5_Å_of_the_moving_H_xyz": "H 0.00 0.00 0.00; O 0.36 0.13 1.17; O -0.19 0.51 -1.21; In 0.03 2.09 0.46; Zn 2.05 -1.04 1.21; Zn 1.35 0.92 -2.41; O 1.82 2.38 -0.55; Zn -1.83 1.01 -2.26; O 2.03 -2.30 -0.26; Zn 0.21 -3.01 -1.10; Ga 0.14 -0.46 3.24", "imaginary_wavenumber_cm⁻¹": 1392}, "end": {"hydrogen_is": "a hydroxyl", "hydrogen": [{"nearest_O_Å": 1.019, "next_O_Å": 1.63, "between_those_O_Å": 2.59, "nearest_O's_metals": "Ga at 1.99 Å (4 O), In at 2.18 Å (5 O), Zn at 2.29 Å (4 O)", "Bader_charge_e": 0.64}]}, "end_over_the_start_eV": {"r²SCAN": -0.07, "HSE06": -0.06, "DD-PBE0": -0.05, "HISS": -0.04, "HSE06, relaxed": -0.06}, "barrier_eV": {"r²SCAN": 1.11, "HSE06": 1.16, "DD-PBE0": 1.2, "HISS": 1.35, "HSE06, relaxed": 1.15}, "barrier's_range_across_methods": {"eV": 0.25, "percent_of_their_mean": 21}, "zero-point_change_eV": -0.16, "rates": {"100 °C": {"prefactor_THz": 11000.0, "log10_of_the_rate_per_second": {"r²SCAN": 1.1, "HSE06": 0.4, "DD-PBE0": -0.1, "HISS": -2.2, "HSE06, relaxed": 0.5}, "range_in_decades": 3.3, "H's_rate_over_D's": 10.6}, "250 °C": {"prefactor_THz": 1200.0, "log10_of_the_rate_per_second": {"r²SCAN": 4.4, "HSE06": 3.9, "DD-PBE0": 3.5, "HISS": 2.0, "HSE06, relaxed": 4.0}, "range_in_decades": 2.4, "H's_rate_over_D's": 4.0}, "400 °C": {"prefactor_THz": 480.0, "log10_of_the_rate_per_second": {"r²SCAN": 6.4, "HSE06": 6.0, "DD-PBE0": 5.7, "HISS": 4.5, "HSE06, relaxed": 6.1}, "range_in_decades": 1.9, "H's_rate_over_D's": 2.8}}}, {"hop": "the proton moves to another O", "saddles_on_the_way": 5, "at_the_highest": "H turns on its O", "H_moves_Å": [3.83], "film's_change": {"furthest_move": "O by 1.08 Å", "move_over_0.5_Å": "2 O, 1 Ga and 1 Zn", "bonds_broken": "1 Ga–O and 1 Zn–O", "bonds_made": "1 Ga–O and 2 Zn–O"}, "saddle": {"its_unstable_mode_moves_most": "H", "hydrogen": [{"nearest_O_Å": 0.975, "next_O_Å": 1.95, "between_those_O_Å": 2.76, "nearest_O's_metals": "Zn at 2.03 Å (4 O), In at 2.21 Å (6 O), Zn at 2.31 Å (5 O), In at 2.33 Å (5 O)", "Bader_charge_e": 0.59}], "atoms_within_3.5_Å_of_the_moving_H_xyz": "H 0.00 0.00 0.00; O -0.01 0.81 0.54; O 1.22 -1.47 -0.41; Zn -0.42 -1.33 -1.49; In 1.62 -0.55 1.50; O -2.04 -1.02 -0.49; O 0.01 0.53 -2.35; Zn -2.32 0.70 0.39; In 0.11 2.29 -1.09; Zn 0.35 2.22 1.96; O -2.12 0.11 2.21; O -2.29 2.37 -0.63; O 3.39 0.06 0.60; O 1.93 1.36 2.55; Zn 2.83 -1.43 -1.48", "imaginary_wavenumber_cm⁻¹": 372}, "end": {"hydrogen_is": "a hydroxyl", "hydrogen": [{"nearest_O_Å": 1.014, "next_O_Å": 1.55, "between_those_O_Å": 2.54, "nearest_O's_metals": "Zn at 2.02 Å (4 O), In at 2.15 Å (5 O), In at 2.33 Å (6 O)", "Bader_charge_e": 0.63}]}, "end_over_the_start_eV": {"r²SCAN": 0.59, "HSE06": 0.64, "DD-PBE0": 0.63, "HISS": 0.62, "HSE06, relaxed": 0.64}, "barrier_eV": {"r²SCAN": 1.22, "HSE06": 1.25, "DD-PBE0": 1.22, "HISS": 1.19, "HSE06, relaxed": 1.25}, "barrier's_range_across_methods": {"eV": 0.06, "percent_of_their_mean": 5}, "zero-point_change_eV": -0.01, "other_saddles_that_slow_it": [{"over_r²SCAN's_highest_eV": {"r²SCAN": -0.03, "HSE06": -0.05, "DD-PBE0": -0.04, "HISS": -0.01}, "imaginary_wavenumber_cm⁻¹": 551, "zero-point_change_eV": -0.07, "prefactor_THz": {"100 °C": 22.0, "250 °C": 10.0, "400 °C": 6.7}}], "rates": {"100 °C": {"prefactor_THz": 4.3, "log10_of_the_rate_per_second": {"r²SCAN": -3.8, "HSE06": -4.3, "DD-PBE0": -3.9, "HISS": -3.5, "HSE06, relaxed": -4.3}, "range_in_decades": 0.8, "H's_rate_over_D's": 1.7}, "250 °C": {"prefactor_THz": 4.0, "log10_of_the_rate_per_second": {"r²SCAN": 0.8, "HSE06": 0.5, "DD-PBE0": 0.8, "HISS": 1.0, "HSE06, relaxed": 0.5}, "range_in_decades": 0.5, "H's_rate_over_D's": 1.6}, "400 °C": {"prefactor_THz": 3.9, "log10_of_the_rate_per_second": {"r²SCAN": 3.4, "HSE06": 3.1, "DD-PBE0": 3.3, "HISS": 3.5, "HSE06, relaxed": 3.1}, "range_in_decades": 0.4, "H's_rate_over_D's": 1.6}}, "notes": ["Its rates, and H's over D's (in r²SCAN), count the other saddle given too, while the barrier and the prefactor beside them are those of r²SCAN's highest alone. A height over it is from single points at both saddles, as the search left them, with spin tested only at a narrow gap. Relaxed HSE06 takes HSE06's."]}]}, {"charge": "−1", "start": {"hydrogen_is": "H on metal", "hydrogen": [{"nearest_O_Å": 2.412, "its_metals": "Ga at 1.72 Å (5 O), Zn at 2.18 Å (4 O), In at 2.18 Å (5 O)", "Bader_charge_e": -0.49}]}, "search": "22 relaxations at neighbouring places, 14 NEBs and 18 saddles", "ionising": "It can give electrons to the conduction band, as it becomes a hydroxyl. In r²SCAN the lowest such way found has its top 0.98 eV over the start. That is only an upper bound, and has no rate, since the band lies well over its true edge at this k-point. That way is lower than any hop that was found at this charge, so in r²SCAN it would probably ionise first.", "hops": [{"hop": "H moves among the metals", "saddles_on_the_way": 2, "H_moves_Å": [4.15], "film's_change": {"furthest_move": "Zn by 0.81 Å", "move_over_0.5_Å": "2 Zn and 2 O", "bonds_broken": "2 Zn–O", "bonds_made": "2 Zn–O"}, "saddle": {"its_unstable_mode_moves_most": "H", "hydrogen": [{"nearest_O_Å": 2.162, "its_metals": "Zn at 1.66 Å (4 O), Ga at 1.73 Å (4 O)", "Bader_charge_e": -0.42}], "atoms_within_3.5_Å_of_the_moving_H_xyz": "H 0.00 0.00 0.00; Zn 1.46 0.36 0.72; Ga -0.32 -1.70 -0.08; O -2.05 -0.68 -0.04; O 1.64 -1.45 -0.36; O -0.36 1.90 1.24; Zn -1.54 0.05 -1.89; Zn -2.04 0.65 1.37; O -0.97 1.89 -1.61; Zn 1.53 -0.81 -2.24; O 1.86 -0.24 2.58; O 2.75 1.61 0.03; O -0.29 -2.87 1.40; O -0.28 -0.78 -3.12; Ga -0.63 3.29 0.04; O -0.57 -3.09 -1.40", "imaginary_wavenumber_cm⁻¹": 143}, "end": {"hydrogen_is": "H on metal", "hydrogen": [{"nearest_O_Å": 2.409, "its_metals": "Ga at 1.84 Å (4 O), Zn at 1.87 Å (4 O), Zn at 2.17 Å (4 O)", "Bader_charge_e": -0.5}]}, "end_over_the_start_eV": {"r²SCAN": 0.39, "HSE06": 0.46, "DD-PBE0": 0.49, "HISS": 0.6, "HSE06, relaxed": 0.45}, "barrier_eV": {"r²SCAN": 1.07, "HSE06": 1.17, "DD-PBE0": 1.22, "HISS": 1.39, "HSE06, relaxed": 1.17}, "barrier's_range_across_methods": {"eV": 0.32, "percent_of_their_mean": 27}, "zero-point_change_eV": -0.05, "rates": {"100 °C": {"prefactor_THz": 18.0, "log10_of_the_rate_per_second": {"r²SCAN": -1.2, "HSE06": -2.5, "DD-PBE0": -3.2, "HISS": -5.5, "HSE06, relaxed": -2.5}, "range_in_decades": 4.3, "H's_rate_over_D's": 1.0}, "250 °C": {"prefactor_THz": 16.0, "log10_of_the_rate_per_second": {"r²SCAN": 2.9, "HSE06": 1.9, "DD-PBE0": 1.5, "HISS": -0.2, "HSE06, relaxed": 2.0}, "range_in_decades": 3.1, "H's_rate_over_D's": 1.1}, "400 °C": {"prefactor_THz": 16.0, "log10_of_the_rate_per_second": {"r²SCAN": 5.2, "HSE06": 4.4, "DD-PBE0": 4.1, "HISS": 2.8, "HSE06, relaxed": 4.5}, "range_in_decades": 2.4, "H's_rate_over_D's": 1.1}}}, {"hop": "from H on metal to a hydroxyl", "saddles_on_the_way": 2, "H_moves_Å": [2.2], "film's_change": {"furthest_move": "Zn by 1.07 Å", "move_over_0.5_Å": "2 Zn and 3 O", "bonds_broken": "1 In–O and 2 Zn–O", "bonds_made": "2 Zn–O"}, "saddle": {"its_unstable_mode_moves_most": "H", "hydrogen": [{"nearest_O_Å": 1.459, "its_metals": "In at 1.81 Å (4 O), Zn at 2.21 Å (4 O)", "Bader_charge_e": -0.07}], "atoms_within_3.5_Å_of_the_moving_H_xyz": "H 0.00 0.00 0.00; O -1.35 0.29 0.46; In 1.13 0.82 -1.15; Zn -1.50 -1.61 -0.22; Ga -0.49 1.72 1.58; O 0.34 2.68 0.16; Zn 1.52 -2.14 -0.71; O 0.07 0.31 2.76; O -0.24 -2.32 -1.58; Zn -2.55 1.08 -0.82; Zn 1.51 -0.99 2.30; O -1.38 -2.22 1.63; O 2.63 -0.78 -1.45; O 0.39 1.13 -3.08; O 1.53 -2.66 1.23; Zn -1.79 -0.83 2.86", "imaginary_wavenumber_cm⁻¹": 978}, "end": {"hydrogen_is": "a hydroxyl", "hydrogen": [{"nearest_O_Å": 0.992, "next_O_Å": 2.68, "between_those_O_Å": 2.8, "nearest_O's_metals": "Zn at 1.94 Å (4 O), Zn at 2.06 Å (4 O)", "Bader_charge_e": 0.44}], "trapped_electrons": {"of_the_highest_filled_level": "In with 4 O has 18% (and gains 0.70 e)"}}, "end_over_the_start_eV": {"r²SCAN": 0.71, "HSE06": 0.73, "DD-PBE0": 0.8, "HISS": 0.93, "HSE06, relaxed": 0.7}, "barrier_eV": {"r²SCAN": 1.26, "HSE06": 1.32, "DD-PBE0": 1.36, "HISS": 1.46, "HSE06, relaxed": 1.32}, "barrier's_range_across_methods": {"eV": 0.19, "percent_of_their_mean": 14}, "zero-point_change_eV": -0.06, "rates": {"100 °C": {"prefactor_THz": 660.0, "log10_of_the_rate_per_second": {"HSE06": -3.1, "DD-PBE0": -3.6, "HISS": -4.8, "HSE06, relaxed": -3.0}, "range_in_decades": 1.8, "H's_rate_over_D's": 2.5}, "250 °C": {"prefactor_THz": 360.0, "log10_of_the_rate_per_second": {"HSE06": 1.8, "DD-PBE0": 1.4, "HISS": 0.5, "HSE06, relaxed": 1.8}, "range_in_decades": 1.3, "H's_rate_over_D's": 1.9}, "400 °C": {"prefactor_THz": 280.0, "log10_of_the_rate_per_second": {"HSE06": 4.5, "DD-PBE0": 4.3, "HISS": 3.6, "HSE06, relaxed": 4.6}, "range_in_decades": 1.0, "H's_rate_over_D's": 1.6}}, "notes": ["At the saddle, in r²SCAN, the highest filled level lies over the conduction edge or within 0.3 eV of it, so in a larger cell the band may take its electrons.", "At the end, in r²SCAN and HSE06, the highest filled level lies over the conduction edge or within 0.3 eV of it, so in a larger cell the band may take its electrons."]}]}], "note_on_the_runs": "A run of rough relaxations has up to four, with the time of all and the steps of the longest.", "run_times": ["rough r²SCAN relaxations of a search, in our DFT code, 10 runs (163 atoms): 154 to 392 s each on 8 vCPUs (AMD EPYC).", "rough r²SCAN bands, with their saddles and descents, in our DFT code, 49 runs (163 atoms): 109 to 2,194 s each on 8 vCPUs (AMD EPYC, Intel Xeon).", "r²SCAN saddle search and single point, in our DFT code, 6 runs (163 atoms): 222 to 416 s each on 8 vCPUs (AMD EPYC).", "single points in HSE06, DD-PBE0, HISS, with the search for lower states, in our DFT code, 10 runs (163 atoms): 37 to 95 s each on one H200.", "HSE06 saddle search and single point, in our DFT code, 5 runs (163 atoms): 23 to 33 s each on one H200.", "r²SCAN relaxation and single point, in our DFT code, 5 runs (163 atoms): 182 to 281 s each on 8 vCPUs (AMD EPYC, Intel Xeon).", "HSE06 relaxation and single point, in our DFT code, 5 runs (163 atoms): 20 to 28 s each on one H200.", "the whole cell's rough r²SCAN force constants, by finite differences, in our DFT code, 7 runs (163 atoms): 157 to 214 s each on one H200.", "the whole cell's rough r²SCAN force constants, by finite differences, in our DFT code (163 atoms): 188 s on one H100.", "single points in r²SCAN, HSE06, DD-PBE0, HISS, with the search for lower states, in our DFT code, 2 runs (163 atoms): 40 to 52 s each on one H100."]}